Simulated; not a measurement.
{"material": "amorphous SiO₂/largely crystalline HfO₂ with an oxide layer of 75% Gd and 25% V", "family": "dipole layers between amorphous silica and largely crystalline hafnia", "design": {"dopant": "V", "codopant": "Gd", "share": 75}, "added_cations_1e14_per_cm2": {"Gd": 5.44, "V": 1.81}, "method": "Learned potentials made this structure. NEP89 quenched the two films, and PET-MAD relaxed them, and then, with every mass set to 25 u, melted the middle of the stack at 5000 K, held it at 3200 K for 4.5 ps, cooled it to 1400 K in 9 ps and then to 100 K, and relaxed it. r²SCAN in VASP at 420 eV (PAW, Γ point, dipole correction) then relaxed it for up to 12 steps, towards 0.12 eV/Å. Atoms tagged 0 stayed where the potentials put them, and those tagged 2 moved as one body. A threshold shift is the vacuum step of a blank, which is the same stack with a layer of HfO₂, less this stack's. The learned potential is poor for open 4f shells, so it melted Y in place of Gd, and only the DFT relaxation tells the two apart. There Gd is trivalent, with its 4f electrons held in the core, so their levels are left out of the gap. Our DFT code has no PAW file of Eu, Gd or Yb with 4f in the core, so VASP calculated these cells. The undoped ones are our DFT code's.", "check_against_measurements": "This method missed its check: for six elements, differences between mean shifts were 0.32 V off, where 0.25 was allowed and predicting no change gives 0.44. That supports a large change's direction, and not its size. The other quantities are unchecked. Measured with Gd alone, in other stacks: about −0.35 V from a cap of unknown dose, though +0.11 V without the gate's silicon overlayer (Caraveo-Frescas et al., Applied Physics Letters, 2012). No measured shift was compared for V.", "limits": "There is no silicon channel, gate metal or fixed charge, and the layer was put at the interface by hand. The potentials have no explicit long-range electrostatics. PET-MAD's energies favour large dipoles more than r²SCAN's do, so it probably exaggerates differences between layers. The slab's free faces can set its gap. The melt's height is fixed by an assumed volume for each oxide, which the added thickness mostly repeats.", "note": "This is one small glass. Its step scatters from glass to glass by 0.6 to 1.2 V, depending on the layer, so only the mean of many is a prediction. A state's shares are of its weight inside VASP's PAW spheres, and another division would give other shares.", "zero_of_the_shifts": "The blank only adds HfO₂ to HfO₂, which should shift nothing, yet its vacuum step lies 0.26 ± 0.05 V from that of the stack with no layer, for an unknown cause. So the zero of these shifts is unsure by about that much, and those from the blank were mostly more negative than the measured ones.", "threshold_shift_of_all_cells_V": {"mean": -0.349, "standard_error": 0.066, "cells": 128, "mean_from_the_stack_with_no_layer": -0.084}, "r2SCAN": {"vacuum_step_hafnia_less_silica_eV": -3.196, "slab_gap_eV": 0.352, "highest_filled_state_shares": {"O": 0.98, "Si": 0.01, "Hf": 0.0, "Gd": 0.01, "V": 0.0}, "lowest_empty_state_shares": {"O": 0.19, "Si": 0.0, "Hf": 0.04, "Gd": 0.01, "V": 0.76}, "threshold_shift_V": 1.9, "largest_force_left_eV_per_angstrom": 0.065, "dopants": {"Gd": {"effective_coordination_number": 5.56, "oxygen_bond_angstrom": 2.314, "share_of_its_oxygens_on_Si": 0.44, "share_of_its_oxygens_on_Hf": 0.66}, "V": {"effective_coordination_number": 3.8, "oxygen_bond_angstrom": 1.748, "share_of_its_oxygens_on_Si": 0.11, "share_of_its_oxygens_on_Hf": 0.67}}, "Si_O_Si_bridges": 41, "oxygens_on_one_Si": 14, "O_O_bonds": 0}, "structure_from_the_learned_potentials": {"cell_angstrom": [10.5, 10.5, 29.0], "elements": "O O Si O O O O Si O O O Si O O O Si O Si Si O O O O O O O Si O Si Si O O O Si O O Si O Si O Si O O O O Si O O Si O Si O O O O Si O O Si O O Si Si O O Si Si O Si Si O O O O Hf O O O O O O O O O Hf Hf O Hf Hf O O Hf O Hf O O O Hf O Hf Hf O O O O O O Hf Hf O O O Hf Hf O O Hf O Hf O O Hf O O O Hf O O O O Hf Hf O Hf O O O Hf O O O O Hf Hf O Gd Gd O O O Gd O O O Gd O V O O O Gd O O O V Gd", "tags": "1000100110000110010010110010011010101111100110011111001110000100111100112212111222122212111221121121212122212211121212112222122111122211211121211111111111111111111111", "positions_angstrom": [[6.457, 9.193, 9.704], [10.329, 9.98, 5.304], [3.38, 1.358, 6.007], [6.757, 5.049, 8.201], [0.712, 8.995, 9.78], [6.169, 8.656, 5.503], [4.841, 9.188, 7.686], [3.849, 8.868, 11.849], [8.942, 3.04, 13.333], [3.032, 5.545, 5.078], [8.821, 7.913, 5.38], [7.364, 7.682, 6.047], [7.902, 3.769, 6.232], [8.437, 7.403, 9.848], [2.906, 2.493, 10.177], [0.332, 0.782, 6.122], [10.494, 8.426, 7.412], [3.986, 2.137, 9.068], [10.331, 9.633, 8.501], [9.469, 2.91, 8.228], [9.04, 4.955, 10.494], [4.723, 3.605, 8.828], [5.631, 4.872, 10.853], [5.061, 0.921, 9.412], [10.488, 4.592, 6.524], [1.016, 7.548, 5.113], [8.948, 3.45, 9.714], [3.54, 8.05, 5.741], [9.413, 3.357, 6.667], [5.288, 4.527, 12.423], [10.43, 7.071, 11.497], [0.295, 0.471, 7.725], [3.823, 8.732, 15.142], [10.304, 8.426, 5.782], [3.639, 4.732, 12.75], [1.853, 0.997, 5.686], [1.294, 7.77, 10.785], [5.954, 5.672, 13.365], [10.082, 0.563, 14.371], [0.773, 3.602, 12.597], [4.029, 10.251, 14.501], [9.912, 2.078, 5.8], [6.963, 6.157, 5.743], [7.334, 3.152, 9.776], [0.892, 4.574, 8.978], [3.625, 4.202, 5.845], [1.872, 6.428, 7.244], [2.181, 6.546, 10.292], [7.764, 8.577, 9.025], [3.974, 9.257, 10.286], [6.112, 4.172, 9.432], [3.999, 10.129, 12.895], [3.558, 1.579, 7.614], [3.666, 2.724, 5.155], [9.72, 2.444, 10.747], [5.045, 9.807, 9.205], [0.044, 1.019, 12.885], [4.324, 0.111, 5.54], [2.386, 6.914, 5.76], [5.187, 4.408, 6.212], [7.48, 7.823, 7.646], [6.44, 7.178, 12.99], [4.714, 9.126, 6.084], [2.556, 3.998, 7.068], [0.057, 9.662, 15.044], [8.967, 6.513, 11.047], [10.109, 2.506, 12.304], [5.412, 0.479, 14.965], [6.7, 4.818, 6.589], [1.29, 4.928, 7.48], [7.886, 6.88, 12.255], [8.788, 9.826, 8.909], [6.419, 5.769, 23.857], [1.169, 8.523, 22.097], [5.876, 0.607, 17.026], [1.161, 5.795, 21.905], [4.784, 7.543, 18.137], [1.129, 0.343, 17.478], [6.595, 6.068, 16.312], [4.673, 8.525, 22.085], [4.672, 0.55, 21.9], [6.42, 0.519, 23.853], [8.892, 8.391, 17.833], [2.917, 5.77, 23.851], [9.922, 9.643, 22.394], [8.168, 1.806, 23.49], [2.902, 4.301, 20.244], [8.168, 7.055, 23.487], [0.924, 0.083, 19.49], [3.945, 10.029, 17.468], [3.356, 7.31, 20.128], [4.669, 1.808, 23.483], [4.668, 3.274, 22.094], [4.472, 9.417, 19.241], [5.067, 4.622, 18.264], [9.919, 8.208, 23.922], [7.991, 0.76, 17.116], [8.171, 8.511, 19.735], [6.417, 8.21, 23.909], [5.015, 6.11, 19.639], [4.669, 7.06, 23.478], [6.969, 6.801, 19.56], [6.417, 2.96, 23.918], [2.724, 2.513, 18.295], [1.165, 3.271, 22.094], [9.916, 5.766, 23.857], [8.175, 8.52, 22.096], [1.97, 1.968, 16.5], [9.914, 4.39, 22.387], [9.916, 2.958, 23.914], [6.338, 4.457, 20.354], [10.026, 4.342, 20.289], [8.271, 5.186, 19.793], [2.916, 4.391, 22.387], [9.805, 9.708, 20.256], [2.922, 8.209, 23.908], [5.304, 7.537, 16.131], [9.922, 0.517, 23.866], [1.186, 3.753, 19.158], [1.104, 8.468, 18.647], [2.916, 2.959, 23.914], [2.922, 9.642, 22.383], [8.175, 0.544, 21.909], [4.67, 5.795, 21.901], [9.628, 7.01, 19.938], [1.167, 1.806, 23.486], [2.924, 0.518, 23.851], [8.445, 0.394, 14.39], [5.895, 2.604, 16.349], [6.372, 9.315, 20.173], [6.734, 4.275, 17.023], [6.419, 4.391, 22.388], [8.166, 3.266, 22.094], [1.166, 7.057, 23.486], [0.506, 3.474, 17.177], [2.786, 10.014, 20.19], [8.166, 5.794, 21.905], [1.427, 7.091, 20.118], [8.402, 3.493, 15.929], [0.232, 7.228, 16.357], [1.164, 0.548, 21.905], [1.091, 5.803, 18.643], [6.426, 9.643, 22.383], [9.223, 2.292, 17.479], [5.771, 3.104, 12.931], [2.009, 4.411, 10.75], [8.303, 9.077, 15.678], [8.961, 5.697, 17.802], [5.147, 7.879, 12.23], [5.375, 0.958, 18.941], [4.589, 2.855, 19.628], [6.715, 7.982, 14.399], [6.425, 9.143, 16.785], [1.441, 5.756, 14.28], [10.437, 4.028, 14.75], [3.886, 5.996, 15.413], [2.917, 5.04, 14.422], [0.029, 1.929, 19.199], [7.943, 3.475, 18.524], [2.275, 8.428, 11.984], [1.845, 9.086, 16.361], [2.751, 0.552, 15.209], [2.404, 3.54, 15.202], [0.04, 1.788, 15.432], [10.082, 6.975, 17.862], [7.064, 2.201, 14.312]]}, "structure_after_r2SCAN": {"cell_angstrom": [10.5, 10.5, 29.0], "elements": "O O Si O O O O Si O O O Si O O O Si O Si Si O O O O O O O Si O Si Si O O O Si O O Si O Si O Si O O O O Si O O Si O Si O O O O Si O O Si O O Si Si O O Si Si O Si Si O O O O Hf O O O O O O O O O Hf Hf O Hf Hf O O Hf O Hf O O O Hf O Hf Hf O O O O O O Hf Hf O O O Hf Hf O O Hf O Hf O O Hf O O O Hf O O O O Hf Hf O Hf O O O Hf O O O O Hf Hf O Gd Gd O O O Gd O O O Gd O V O O O Gd O O O V Gd", "tags": "1000100110000110010010110010011010101111100110011111001110000100111100112212111222122212111221121121212122212211121212112222122111122211211121211111111111111111111111", "positions_angstrom": [[6.466, 9.168, 9.719], [10.329, 9.98, 5.304], [3.38, 1.358, 6.007], [6.757, 5.049, 8.201], [0.703, 9.002, 9.789], [6.169, 8.656, 5.503], [4.841, 9.188, 7.686], [3.858, 8.774, 11.711], [9.05, 2.889, 13.187], [3.032, 5.545, 5.078], [8.821, 7.913, 5.38], [7.364, 7.682, 6.047], [7.902, 3.769, 6.232], [8.518, 7.41, 9.792], [2.921, 2.458, 10.172], [0.332, 0.782, 6.122], [10.494, 8.426, 7.412], [4.0, 2.115, 9.06], [10.331, 9.633, 8.501], [9.469, 2.91, 8.228], [9.051, 4.915, 10.467], [4.723, 3.605, 8.828], [5.678, 4.896, 10.808], [5.074, 0.9, 9.421], [10.488, 4.592, 6.524], [1.016, 7.548, 5.113], [8.946, 3.423, 9.687], [3.54, 8.05, 5.741], [9.413, 3.357, 6.667], [5.349, 4.482, 12.345], [10.48, 7.001, 11.45], [0.295, 0.471, 7.725], [3.941, 8.644, 14.893], [10.304, 8.426, 5.782], [3.712, 4.687, 12.68], [1.853, 0.997, 5.686], [1.316, 7.757, 10.729], [6.007, 5.618, 13.306], [10.203, 0.43, 14.137], [0.857, 3.518, 12.498], [4.137, 10.171, 14.273], [9.912, 2.078, 5.8], [6.963, 6.157, 5.743], [7.331, 3.125, 9.777], [0.875, 4.579, 8.975], [3.625, 4.202, 5.845], [1.872, 6.428, 7.244], [2.25, 6.58, 10.211], [7.778, 8.58, 9.011], [3.944, 9.173, 10.164], [6.126, 4.155, 9.401], [4.104, 10.078, 12.68], [3.558, 1.579, 7.614], [3.666, 2.724, 5.155], [9.751, 2.375, 10.642], [5.064, 9.791, 9.179], [0.203, 0.909, 12.678], [4.324, 0.111, 5.54], [2.386, 6.914, 5.76], [5.187, 4.408, 6.212], [7.48, 7.823, 7.646], [6.451, 7.112, 12.83], [4.714, 9.126, 6.084], [2.556, 3.998, 7.068], [0.198, 9.532, 14.792], [9.017, 6.48, 10.962], [10.231, 2.398, 12.155], [5.531, 0.358, 14.752], [6.7, 4.818, 6.589], [1.29, 4.928, 7.48], [7.91, 6.832, 12.149], [8.786, 9.841, 8.905], [6.513, 5.644, 23.534], [1.263, 8.398, 21.773], [5.986, 0.484, 16.774], [1.255, 5.67, 21.582], [4.897, 7.468, 17.922], [1.245, 0.197, 17.21], [6.687, 5.998, 16.086], [4.767, 8.4, 21.761], [4.766, 0.425, 21.576], [6.513, 0.394, 23.529], [9.014, 8.264, 17.569], [3.011, 5.645, 23.527], [10.016, 9.518, 22.07], [8.261, 1.681, 23.166], [2.966, 4.168, 19.954], [8.262, 6.93, 23.163], [1.025, -0.065, 19.183], [4.061, 9.914, 17.201], [3.414, 7.127, 19.86], [4.763, 1.683, 23.16], [4.762, 3.148, 21.771], [4.597, 9.327, 18.964], [5.149, 4.549, 17.98], [10.013, 8.083, 23.598], [8.083, 0.672, 16.826], [8.268, 8.375, 19.439], [6.511, 8.085, 23.585], [5.107, 6.01, 19.353], [4.763, 6.935, 23.155], [7.07, 6.685, 19.29], [6.511, 2.835, 23.594], [2.774, 2.371, 18.031], [1.259, 3.146, 21.77], [10.01, 5.641, 23.534], [8.269, 8.395, 21.773], [2.031, 1.828, 16.232], [10.008, 4.265, 22.063], [10.01, 2.833, 23.591], [6.427, 4.355, 20.057], [10.1, 4.21, 19.985], [8.354, 5.068, 19.496], [3.009, 4.266, 22.063], [9.908, 9.569, 19.957], [3.016, 8.084, 23.584], [5.4, 7.466, 15.913], [10.016, 0.392, 23.542], [1.258, 3.607, 18.88], [1.18, 8.319, 18.351], [3.01, 2.834, 23.59], [3.016, 9.517, 22.059], [8.268, 0.419, 21.585], [4.764, 5.67, 21.578], [9.711, 6.878, 19.654], [1.261, 1.681, 23.162], [3.017, 0.393, 23.527], [8.576, 0.225, 14.123], [5.949, 2.49, 16.178], [6.494, 9.203, 19.903], [6.816, 4.182, 16.74], [6.513, 4.266, 22.065], [8.259, 3.141, 21.77], [1.26, 6.932, 23.162], [0.54, 3.353, 16.949], [2.873, 9.852, 19.89], [8.26, 5.669, 21.581], [1.502, 6.962, 19.819], [8.453, 3.377, 15.715], [0.287, 7.081, 16.051], [1.258, 0.423, 21.581], [1.16, 5.666, 18.356], [6.519, 9.518, 22.06], [9.28, 2.191, 17.25], [5.819, 3.044, 12.812], [2.077, 4.423, 10.693], [8.425, 8.908, 15.411], [9.022, 5.566, 17.522], [5.139, 7.758, 12.083], [5.472, 0.791, 18.684], [4.69, 2.743, 19.302], [6.722, 7.947, 14.222], [6.551, 9.034, 16.615], [1.502, 5.71, 14.095], [10.499, 3.984, 14.588], [3.907, 5.971, 15.359], [2.984, 4.997, 14.313], [0.115, 1.78, 18.937], [7.987, 3.368, 18.265], [2.287, 8.385, 11.957], [1.941, 8.908, 16.073], [2.868, 0.483, 14.969], [2.463, 3.481, 15.055], [0.122, 1.652, 15.227], [10.186, 6.825, 17.589], [7.167, 2.043, 14.09]]}, "run_times": ["melt and quench of 2 cells with the learned potential PET-MAD, 64 runs (166 atoms): 2,123 to 7,068 s each on 4 vCPUs (AMD EPYC, Intel Xeon).", "r²SCAN relaxation in VASP, 128 runs (166 atoms): 1,186 to 7,533 s each on 16 vCPUs (AMD EPYC, Intel Xeon).", "HSE06 single point in VASP, 4 runs (166 atoms): 1,596 to 2,105 s each on 16 vCPUs (AMD EPYC)."]}